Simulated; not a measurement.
{"formula": "SrCa2SbN", "space_group": "P4/mmm", "property": "electronic permittivity and Born charges", "method": {"name": "HSE06 perturbation theory, with the ions held, on the structure from r²SCAN", "program": "dft", "known_error": "In our tests of HSE06 on 19 crystals without moments, the electronic permittivity was typically 2% from the measured one, and at worst 35% too low."}, "notes": ["The indices and the reflectance, at normal incidence, hold well below the gap and above the vibrations, and the polarisability is by Clausius and Mossotti's relation. A single permittivity is a mean over directions, and the single index and the reflectance follow from the mean electronic permittivity. The principal indices are listed lowest first, and the birefringence is their spread.", "Tensors have x along a and y in the plane of a and b, and a Born tensor is that of the atom at its site's listed position, with a row for each direction of the field.", "The structure's stability wasn't tested in HSE06.", "The values leave out spin–orbit coupling."], "caution": "Some of these results are doubtful; see the notes after them.", "structure": {"cell": {"a": 4.885, "c": 5.142}, "sites": [["Sr", "1a", 0, 0, 0], ["Ca", "2e", 0, 0.5, 0.5], ["Sb", "1c", 0.5, 0.5, 0], ["N", "1b", 0, 0, 0.5]], "relaxed_in": "r²SCAN", "starting_structure": "a calculated one from the Alexandria database"}, "values": {"electronic_permittivity": 8.16, "refractive_index": 2.86, "principal_refractive_indices": [2.823, 2.823, 2.923], "birefringence": 0.101, "reflectance_below_the_gap": 0.232, "electronic_polarisability_Å3_per_formula_unit": 20.6, "electronic_permittivity_tensor": [[7.97, 0, 0], [0, 7.97, 0], [0, 0, 8.55]], "born_charges_e": [{"site": "Sr", "mean": 2.3, "tensor": [[2.34, 0, 0], [0, 2.34, 0], [0, 0, 2.24]]}, {"site": "Ca", "mean": 2.47, "tensor": [[2.35, 0, 0], [0, 2.42, 0], [0, 0, 2.65]]}, {"site": "Sb", "mean": -3.15, "tensor": [[-3.07, 0, 0], [0, -3.07, 0], [0, 0, -3.31]]}, {"site": "N", "mean": -4.1, "tensor": [[-4.05, 0, 0], [0, -4.05, 0], [0, 0, -4.22]]}]}, "ground_state": {"method": "r²SCAN", "program": "dft", "energy_above_hull_meV_per_atom": 21, "magnetic_order": "none"}, "notes_on_the_results": {"notes": ["Where the gap without exact exchange is narrow or closed, as it is here, HSE06's electronic permittivity can be far off.", "The remaining notes are on the crystal's structure and ground state.", "Without spin–orbit coupling, a narrow gap in r²SCAN of a compound of Sb, Te, Hg or Tl can be too wide as well as too narrow."]}, "run_times": {"this_property": ["HSE06 single point (5 atoms, 5×5×5 k-mesh): 9 s on 16 vCPUs (AMD EPYC).", "HSE06 DFPT permittivity and Born charges with their ground state (5 atoms, 5×5×5 k-mesh, 8×8×8 non-uniform k-mesh for the field's response in a reduced basis, 3×3×3 k-mesh for the exact exchange in that response): 6.5 min on 16 vCPUs (AMD EPYC).", "Together these used 1.8 vCPU-hours."]}}